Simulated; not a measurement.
{"material": "amorphous Y₀.₆In₀.₄O₁.₅ on 4H-SiC", "family": "amorphous insulators on GaN and silicon carbide", "design": {"channel": "4H-SiC", "host": "Y", "guest": "In", "share": 0.4, "nitrogen": 0}, "what": "one cell of amorphous Y₀.₆In₀.₄O₁.₅", "formula": "In17Y25O63", "method": "Quenched from the melt with the learned potential PET-MAD, which also gave the vibrations, and relaxed with its cell in r²SCAN (our DFT code). The gap with vibrations is from one snapshot, so its difference from the gap at rest is noisy. A gap is at Γ. It passes over one filled level for every 20 anions, and up to as many empty ones that are spread over fewer than ten atoms. The optical permittivity is from r²SCAN in VASP.", "check_against_measurements": {"summary": "Barriers for holes were compared with 18 photoemission values from three groups, mostly of simple oxides on GaN. A change of insulator within one group's values was 0.63 eV off, against 1.03 eV for predicting no change, but among the metal oxides alone it was hardly better than predicting no change. Barriers for electrons failed the same check (1.6 eV off, no better than no change), and oxynitrides, the interface's own dipole and the other properties are unchecked.", "properties": {"barrier for holes": {"bar": "missed, with an error in a change of 0.63 eV, where 0.5 was allowed and predicting no change gives 1.03", "least_change_taken_as_resolved": "0.65 eV"}}, "failed": {"barrier for electrons": "an error in a change of 1.63 eV, against a bar of 0.50 and 1.60 for predicting no change"}}, "known_limit": "Against 12 measured cases on GaN and SiC, ten of this method's conduction edges were within about 0.8 eV, as often high as low. MgO's was about 3 eV too low, and that of an oxide of Al and Ti 1.5 eV too high. So a change in the barrier for electrons between insulators was no better than predicting none.", "caveats": ["By our own rule, a cell is partly crystallised if its cations' strongest Bragg peak is over half a perfect crystal's. Glassy ones have 0.15 to 0.4 of it, and some lie between.", "The hybrid's gaps of these glasses can miss those of real films by about 2 eV either way. Silica's is 9.9 eV against a measured 8.9 (Afanas'ev and Stesmans, 2000), and MgO's barriers on GaN are 2.3 eV for holes and 0.1 for electrons, against a measured 1.2 and 2.8 (Supardan and colleagues, 2019)."], "quench_ps": 14.1, "partly_crystallised": false, "density_g_cm3": 5.614, "optical_permittivity_zz": 3.907, "gap_ev": {"r2scan": 2.606, "hse06": 3.574, "dielectric_dependent_pbe0": 4.359, "dielectric_dependent_pbe0_with_vibrations": 4.275}, "cations": {"In": {"anions_around": 5.294, "median_bond_angstrom": 2.17}, "Y": {"anions_around": 6.32, "median_bond_angstrom": 2.298}}, "largest_force_left_ev_angstrom": 0.018, "structure_from_learned_potential": {"lattice_angstrom": [[11.577, 0.0, 0.0], [0.0, 11.577, 0.0], [0.0, 0.0, 11.577]], "sites_fractional": [["O", 0.1691, 0.9347, 0.7727], ["In", 0.8963, 0.002, 0.59], ["Y", 0.0392, 0.8457, 0.8951], ["Y", 0.5066, 0.679, 0.2138], ["In", 0.7477, 0.9091, 0.1445], ["In", 0.0497, 0.2433, 0.5077], ["O", 0.079, 0.7054, 0.0459], ["O", 0.3917, 0.6656, 0.8712], ["O", 0.3237, 0.5602, 0.4017], ["O", 0.6999, 0.2817, 0.3827], ["O", 0.1753, 0.1598, 0.9542], ["O", 0.4425, 0.7901, 0.0759], ["Y", 0.3919, 0.7278, 0.4897], ["Y", 0.3515, 0.9438, 0.1511], ["O", 0.9084, 0.915, 0.7541], ["Y", 0.304, 0.0325, 0.8819], ["In", 0.0402, 0.0981, 0.0538], ["Y", 0.2076, 0.0297, 0.6091], ["In", 0.8286, 0.1882, 0.294], ["In", 0.7414, 0.2728, 0.5732], ["O", 0.4513, 0.0787, 0.2723], ["O", 0.5416, 0.5934, 0.5765], ["O", 0.8964, 0.519, 0.0695], ["O", 0.66, 0.7006, 0.8368], ["O", 0.4009, 0.8191, 0.3135], ["In", 0.539, 0.1994, 0.3916], ["Y", 0.5311, 0.4598, 0.0041], ["O", 0.1994, 0.0452, 0.2058], ["O", 0.9393, 0.4167, 0.8315], ["Y", 0.3023, 0.514, 0.7781], ["O", 0.9252, 0.1169, 0.4403], ["O", 0.1296, 0.3841, 0.4259], ["Y", 0.6917, 0.6838, 0.4637], ["O", 0.7981, 0.1299, 0.6683], ["O", 0.6597, 0.9187, 0.752], ["Y", 0.2747, 0.6981, 0.0168], ["O", 0.0081, 0.8273, 0.3059], ["Y", 0.5429, 0.8272, 0.9149], ["Y", 0.4347, 0.2828, 0.7131], ["O", 0.2851, 0.6432, 0.6254], ["O", 0.0586, 0.9293, 0.5236], ["O", 0.2327, 0.8884, 0.9985], ["O", 0.6743, 0.3411, 0.0952], ["Y", 0.7762, 0.031, 0.8518], ["Y", 0.7281, 0.4682, 0.2283], ["O", 0.8297, 0.7652, 0.0883], ["O", 0.2094, 0.312, 0.1849], ["O", 0.9863, 0.1438, 0.2165], ["O", 0.9331, 0.9782, 0.9849], ["Y", 0.0625, 0.009, 0.3352], ["Y", 0.0899, 0.2949, 0.8192], ["O", 0.167, 0.6756, 0.845], ["O", 0.5916, 0.5556, 0.3454], ["O", 0.3342, 0.8828, 0.5796], ["Y", 0.9116, 0.4972, 0.6669], ["In", 0.5444, 0.9311, 0.3605], ["O", 0.4494, 0.2955, 0.0439], ["In", 0.7691, 0.6365, 0.9762], ["Y", 0.7889, 0.3357, 0.917], ["O", 0.6911, 0.491, 0.904], ["O", 0.3445, 0.4105, 0.6092], ["O", 0.0828, 0.528, 0.241], ["Y", 0.5113, 0.9622, 0.641], ["O", 0.5763, 0.0546, 0.4844], ["O", 0.6508, 0.817, 0.2728], ["O", 0.7732, 0.6251, 0.6285], ["O", 0.3668, 0.5558, 0.1332], ["O", 0.4849, 0.4441, 0.8119], ["O", 0.3713, 0.1033, 0.6971], ["O", 0.9055, 0.6867, 0.8434], ["In", 0.285, 0.1842, 0.2941], ["Y", 0.0323, 0.5644, 0.9173], ["In", 0.9704, 0.4776, 0.3867], ["Y", 0.9663, 0.681, 0.1889], ["O", 0.0283, 0.602, 0.5189], ["O", 0.0852, 0.175, 0.6677], ["O", 0.6344, 0.592, 0.1066], ["O", 0.8425, 0.6025, 0.3404], ["O", 0.1475, 0.4294, 0.9827], ["O", 0.2845, 0.3201, 0.8279], ["O", 0.1154, 0.4622, 0.7069], ["O", 0.7417, 0.396, 0.7025], ["O", 0.1853, 0.1273, 0.4367], ["In", 0.9835, 0.7686, 0.4739], ["In", 0.258, 0.4738, 0.2585], ["In", 0.7865, 0.7808, 0.7237], ["Y", 0.5843, 0.1537, 0.0616], ["O", 0.8259, 0.8345, 0.5334], ["O", 0.554, 0.2929, 0.5612], ["O", 0.4295, 0.0485, 0.018], ["O", 0.5591, 0.8176, 0.5097], ["O", 0.8894, 0.3619, 0.2669], ["O", 0.6784, 0.1844, 0.9009], ["In", 0.1957, 0.5062, 0.5439], ["In", 0.6259, 0.5405, 0.734], ["O", 0.6621, 0.958, 0.9962], ["O", 0.4026, 0.312, 0.3483], ["In", 0.2792, 0.3018, 0.0117], ["Y", 0.2859, 0.7848, 0.747], ["Y", 0.0189, 0.3675, 0.1286], ["Y", 0.476, 0.4499, 0.4715], ["O", 0.909, 0.3636, 0.5279], ["O", 0.9554, 0.2508, 0.9872], ["O", 0.423, 0.9012, 0.8022], ["O", 0.7147, 0.0749, 0.21]]}, "structure_after_r2scan": {"lattice_angstrom": [[11.381, 0.058, -0.02], [0.058, 11.504, 0.213], [-0.02, 0.213, 11.712]], "sites_fractional": [["O", 0.1746, 0.9308, 0.7693], ["In", 0.8855, 0.999, 0.578], ["Y", 0.0387, 0.8475, 0.8868], ["Y", 0.5133, 0.6839, 0.2157], ["In", 0.7666, 0.9232, 0.1596], ["In", 0.0438, 0.2377, 0.5047], ["O", 0.0752, 0.7002, 0.0412], ["O", 0.3841, 0.6294, 0.8928], ["O", 0.3237, 0.5662, 0.407], ["O", 0.6962, 0.2947, 0.3742], ["O", 0.1813, 0.1567, 0.9604], ["O", 0.444, 0.7958, 0.0748], ["Y", 0.3929, 0.7325, 0.4879], ["Y", 0.3439, 0.948, 0.1495], ["O", 0.906, 0.9125, 0.7414], ["Y", 0.3022, 0.0317, 0.8755], ["In", 0.0436, 0.0891, 0.0642], ["Y", 0.2072, 0.0282, 0.6062], ["In", 0.8108, 0.1877, 0.2707], ["In", 0.7388, 0.2761, 0.5608], ["O", 0.4295, 0.0901, 0.2682], ["O", 0.5404, 0.6009, 0.5738], ["O", 0.8972, 0.5147, 0.066], ["O", 0.6458, 0.7106, 0.8519], ["O", 0.406, 0.8283, 0.3089], ["In", 0.535, 0.2043, 0.381], ["Y", 0.5076, 0.4966, 0.9853], ["O", 0.1746, 0.053, 0.2008], ["O", 0.9343, 0.4083, 0.8342], ["Y", 0.2939, 0.5021, 0.7811], ["O", 0.9179, 0.1192, 0.4283], ["O", 0.1381, 0.3796, 0.4291], ["Y", 0.6942, 0.6903, 0.4623], ["O", 0.7976, 0.1322, 0.6576], ["O", 0.6596, 0.9333, 0.7609], ["Y", 0.2699, 0.6969, 0.0231], ["O", 0.0224, 0.8112, 0.3119], ["Y", 0.5561, 0.8617, 0.9313], ["Y", 0.4434, 0.2789, 0.7117], ["O", 0.2857, 0.6408, 0.6282], ["O", 0.0575, 0.9268, 0.524], ["O", 0.2271, 0.8926, 0.0031], ["O", 0.7176, 0.2966, 0.1308], ["Y", 0.7877, 0.0482, 0.8445], ["Y", 0.728, 0.4591, 0.2416], ["O", 0.8283, 0.7716, 0.0888], ["O", 0.2158, 0.3146, 0.1795], ["O", 0.9118, 0.0437, 0.1985], ["O", 0.9503, 0.0001, 0.9486], ["Y", 0.047, 0.998, 0.3361], ["Y", 0.0913, 0.2868, 0.8199], ["O", 0.1623, 0.6819, 0.842], ["O", 0.5935, 0.5578, 0.3496], ["O", 0.336, 0.8817, 0.5828], ["Y", 0.9063, 0.4909, 0.6643], ["In", 0.5564, 0.9403, 0.3515], ["O", 0.4638, 0.3158, 0.0401], ["In", 0.7646, 0.6392, 0.9834], ["Y", 0.7971, 0.3411, 0.9532], ["O", 0.6885, 0.4909, 0.9071], ["O", 0.3448, 0.4057, 0.6108], ["O", 0.0934, 0.5322, 0.2425], ["Y", 0.5107, 0.9625, 0.6382], ["O", 0.5658, 0.0585, 0.48], ["O", 0.6615, 0.8125, 0.2763], ["O", 0.7734, 0.6378, 0.6377], ["O", 0.3687, 0.5656, 0.1424], ["O", 0.4851, 0.4427, 0.8012], ["O", 0.3739, 0.0994, 0.695], ["O", 0.8974, 0.6925, 0.8527], ["In", 0.2755, 0.1879, 0.2981], ["Y", 0.0296, 0.5645, 0.9095], ["In", 0.9787, 0.4723, 0.3841], ["Y", 0.9671, 0.6819, 0.1891], ["O", 0.0256, 0.5938, 0.5199], ["O", 0.0882, 0.1754, 0.6676], ["O", 0.6343, 0.5785, 0.1109], ["O", 0.8435, 0.589, 0.3322], ["O", 0.1641, 0.4364, 0.9697], ["O", 0.2901, 0.3048, 0.8259], ["O", 0.1116, 0.4576, 0.7088], ["O", 0.7322, 0.4077, 0.6752], ["O", 0.1757, 0.1215, 0.4318], ["In", 0.9888, 0.7644, 0.4816], ["In", 0.2722, 0.4698, 0.2674], ["In", 0.7771, 0.7849, 0.7354], ["Y", 0.589, 0.1564, 0.0621], ["O", 0.8245, 0.8377, 0.5131], ["O", 0.5498, 0.2865, 0.5531], ["O", 0.4369, 0.0439, 0.011], ["O", 0.5622, 0.8233, 0.5058], ["O", 0.9152, 0.3429, 0.2696], ["O", 0.688, 0.1996, 0.9035], ["In", 0.1977, 0.5038, 0.5454], ["In", 0.6252, 0.544, 0.7329], ["O", 0.6843, 0.9814, 0.0068], ["O", 0.3952, 0.3256, 0.3461], ["In", 0.2891, 0.2961, 0.0099], ["Y", 0.2927, 0.7781, 0.7482], ["Y", 0.0346, 0.3843, 0.1284], ["Y", 0.4792, 0.4536, 0.4761], ["O", 0.9092, 0.3631, 0.5257], ["O", 0.9686, 0.2526, 0.0154], ["O", 0.4251, 0.8935, 0.8078], ["O", 0.6686, 0.0666, 0.2391]]}, "run_times": ["r²SCAN and HSE06 on the channel's crystal in our DFT code (8 atoms): 8 s on 16 vCPUs (Intel Xeon).", "melt, quench and vibrations of the glass with PET-MAD, 6 runs (105 atoms): 2,393 to 2,905 s each on 4 vCPUs (AMD EPYC).", "r²SCAN relaxation of the glass in our DFT code, 6 runs (105 atoms): 129 to 949 s each on 16 vCPUs (AMD EPYC, Intel Xeon).", "levels of the glass in our DFT code, once with HSE06 and twice with dielectric-dependent PBE0, 6 runs (105 atoms): 216 to 539 s each on 16 vCPUs (AMD EPYC, Intel Xeon).", "melt and quench of the insulator on the channel with PET-MAD, 10 runs (280 atoms): 913 to 1,660 s each on 16 vCPUs (AMD EPYC, Intel Xeon).", "r²SCAN relaxation of the stack in our DFT code, 10 runs (376 atoms): 301 to 794 s each on 16 vCPUs (Intel Xeon)."]}